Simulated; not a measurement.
{"formula": "Sr3Ca12Mg", "space_group": "P4/mmm", "property": "electric field gradients and quadrupole couplings", "method": {"name": "r²SCAN", "program": "dft", "known_error": "In our tests on 74 crystals, 83 quadrupole couplings of various elements lay typically 10% from the measured ones, and within 25% four times in five, though small ones can be far off."}, "notes": ["The gradients are for atoms at rest. Vzz is the tensor's principal value of largest size. A coupling is the size of eQVzz/h, for the isotope's tabulated quadrupole moment Q (Stone, IAEA, INDC(NDS)-0833, 2021). A site's number counts its element's sites in the structure's order."], "caution": "Some of these results are doubtful; see the notes after them.", "structure": {"cell": {"a": 5.652, "c": 21.975}, "sites": [["Sr", "1a", 0, 0, 0], ["Sr", "2g", 0, 0, 0.2617], ["Ca", "1c", 0.5, 0.5, 0], ["Ca", "1d", 0.5, 0.5, 0.5], ["Ca", "2h", 0.5, 0.5, 0.2644], ["Ca", "4i", 0, 0.5, 0.1314], ["Ca", "4i", 0, 0.5, 0.3936], ["Mg", "1b", 0, 0, 0.5]], "relaxed_in": "r²SCAN", "starting_structure": "a calculated one from the Alexandria database"}, "values": {"sites": {"Sr1": {"Vzz_1e21_V_per_m2": null}, "Sr2": {"Vzz_1e21_V_per_m2": 0.64, "asymmetry": 0.0, "isotope": "87Sr", "quadrupole_coupling_size_MHz": 4.72, "highest_NQR_line_MHz": 0.787}, "Ca1": {"Vzz_1e21_V_per_m2": -0.15, "asymmetry": 0.0, "isotope": "43Ca", "quadrupole_coupling_size_MHz": 0.151, "highest_NQR_line_MHz": 0.032}, "Ca2": {"Vzz_1e21_V_per_m2": 0.1, "asymmetry": 0.0, "isotope": "43Ca", "quadrupole_coupling_size_MHz": 0.101, "highest_NQR_line_MHz": 0.022}, "Ca3": {"Vzz_1e21_V_per_m2": -0.71, "asymmetry": 0.0, "isotope": "43Ca", "quadrupole_coupling_size_MHz": 0.705, "highest_NQR_line_MHz": 0.151}, "Ca4": {"Vzz_1e21_V_per_m2": -0.07, "asymmetry": 0.0, "isotope": "43Ca", "quadrupole_coupling_size_MHz": 0.073, "highest_NQR_line_MHz": 0.016}, "Ca5": {"Vzz_1e21_V_per_m2": 0.12, "asymmetry": 0.73, "isotope": "43Ca", "quadrupole_coupling_size_MHz": 0.115, "highest_NQR_line_MHz": 0.023}, "Mg": {"Vzz_1e21_V_per_m2": 0.27, "asymmetry": 0.0, "Vzz_axis": "along c", "isotope": "25Mg", "quadrupole_coupling_size_MHz": 1.31, "highest_NQR_line_MHz": 0.394}}}, "ground_state": {"method": "r²SCAN", "program": "dft", "energy_above_hull_meV_per_atom": 31, "magnetic_order": "none"}, "notes_on_the_results": {"notes": ["In 10²¹ V/m², Vzz comes out as −0.17 (asymmetry 0.00) at Sr1. That isn't given as a value, since it changes much with the k-points.", "At Mg, a coarser mesh of k-points changes the gradient by 7%.", "At Sr2, Ca1, Ca2, Ca3, Ca4 and Ca5, a coarser mesh of k-points may change the gradient by up to a quarter, or by 0.04 × 10²¹ V/m² where it is small."]}, "run_times": {"this_property": ["r²SCAN single point with electric field gradients, 2 runs (16 atoms): 15 s (243 k-points) and 17 s (256 k-points) on 16 vCPUs (AMD EPYC)."]}}